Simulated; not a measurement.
{"formula": "Nb14SnSb", "space_group": "Cmmm", "property": "relaxed structure and formation energy", "method": {"name": "r²SCAN", "program": "dft", "known_error": "On alloys and other crystals with few anions or none in our tests, it missed measured formation enthalpies by 0.05 eV per atom and volumes by 1.5% on average. Its competing phases and elements may have used any of our builds. Put on one zero, their energies agreed within 0.13 meV per atom in nine of ten, but about one magnetic run in fifty ended in another state."}, "notes": ["A learned potential took the relaxation's first steps, and DFT finished it. No distortion of lower symmetry was looked for, except any that an order of spins or orbitals brings, so the crystal may be unstable against one.", "The values with spin–orbit coupling rest on a further run, with no atom moved. All the others leave it out.", "The hull is built from a list of measured and predicted phases of these elements, in the same method. Most of those were relaxed by a learned potential and then loosely by DFT, which in a few left the potential's cell as it was.", "In our tests the cohesive energies of 22 transition metals missed by 0.4 eV per atom on average, and a compound carries its elements' errors in proportion.", "The states at the Fermi level are averaged over about 0.1 eV.", "A label such as Nb1 counts that element's sites, in the structure's order.", "The formation energy is relative to bcc Nb, grey Sn and rhombohedral Sb.", "Our list of phases has no other structure of this formula, so none was compared.", "r²SCAN puts grey tin, the reference for Sn, about 0.1 eV per atom too far below white tin, the metal (against the real difference in Mehl et al., arXiv:2010.07168). So a metal's formation energy can be about 0.1 eV too high for each Sn atom, as our fit to measured intermetallics also finds, with a wide scatter. That changes its energy above the hull only where elemental Sn is a competing phase."], "values": {"formation_energy_eV_per_atom": -0.091, "energy_above_hull_meV_per_atom": 58, "cohesive_energy_eV_per_atom": 6.08, "band_gap_eV": 0.0, "states_at_fermi_level_per_eV_per_atom": 0.86, "unenhanced_sommerfeld_coefficient_mJ_per_K2_per_mol_of_atoms": 2.02, "density_g_per_cm3": 8.7, "volume_Å3_per_atom": 18.38, "magnetic_order": "none", "formation_energy_with_spin_orbit_eV_per_atom": -0.091, "band_gap_with_spin_orbit_eV": 0.0, "states_at_fermi_level_with_spin_orbit_per_eV_per_atom": 0.86, "dimensions_of_bonding": 3, "is_polar": false, "nearest_neighbours_Å": {"Nb–Nb": 2.82, "Nb–Sb": 2.87, "Nb–Sn": 2.87}, "neighbours": {"Nb1 and Nb2": "14 Nb (8 at 2.82 to 2.87 and 6 at 3.30 to 3.46 Å)", "Nb3": "14 Nb at 2.87 to 3.46 Å", "Nb4": "10 Nb (4 at 2.84, 4 at 3.32 and 2 at 3.46 Å), 2 Sb at 2.87 Å and 2 Sn at 2.87 Å", "Nb5": "12 Nb (8 at 2.84 to 2.94 and 4 at 3.30 to 3.46 Å), 1 Sn at 3.21 Å and 1 Sb at 3.22 Å", "Nb6": "12 Nb at 2.82 to 3.47 Å, 1 Sb at 2.95 Å and 1 Sn at 2.96 Å", "Sn": "12 Nb (4 at 2.87, 4 at 2.96 and 4 at 3.21 Å)", "Sb": "12 Nb (4 at 2.87, 4 at 2.95 and 4 at 3.22 Å)"}, "shortest_distances_of_other_pairs_Å": {"Sn–Sb": 3.46}, "lowest_mixture_of_other_formulas": [{"formula": "Nb6SnSb", "space_group": "Pm-3", "share_of_atoms": 0.5, "formation_energy_eV_per_atom": -0.297, "structure_is_from": "OQMD"}, {"formula": "Nb", "share_of_atoms": 0.5}], "energy_above_that_mixture_meV_per_atom": 58}, "structure": {"cell": {"a": 6.919, "b": 9.181, "c": 9.258}, "sites": [["Nb", "2a", 0, 0, 0], ["Nb", "2b", 0.5, 0, 0], ["Nb", "4e", 0.25, 0.25, 0], ["Nb", "4f", 0.25, 0.25, 0.5], ["Nb", "8n", 0, 0.2503, 0.2567], ["Nb", "8o", 0.249, 0, 0.2416], ["Sn", "2c", 0.5, 0, 0.5], ["Sb", "2d", 0, 0, 0.5]], "relaxed_in": "r²SCAN", "before_relaxation": {"source": "a calculated one from the Alexandria database", "space_group": "Cmmm", "cell": {"a": 6.934, "b": 9.242, "c": 9.293}, "sites": [["Nb", "2a", 0, 0, 0], ["Nb", "2b", 0.5, 0, 0], ["Nb", "4e", 0.25, 0.25, 0], ["Nb", "4f", 0.25, 0.25, 0.5], ["Nb", "8n", 0, 0.2505, 0.2558], ["Nb", "8o", 0.2485, 0, 0.2405], ["Sn", "2c", 0.5, 0, 0.5], ["Sb", "2d", 0, 0, 0.5]]}}, "notes_on_the_results": {"notes": ["No lower state came from starting with parallel or opposed spins."]}, "run_times": {"relaxation_and_ground_state": ["The learned potential PET-MAD, first guess at the structure, which DFT may not use (16 atoms): 19 s on 4 vCPUs (AMD EPYC).", "r²SCAN single point, 5 runs (16 atoms): from 15 s (100 k-points, light settings) to 28 s (128 k-points, light settings) on 4 vCPUs (Intel Xeon), summing to 1.8 min.", "r²SCAN single point, 18 runs: from 9 s (16 atoms, 108 k-points, spin-polarised, light settings) to 80 s (32 atoms, 64 k-points, spin-polarised, light settings) on 16 vCPUs, summing to 7.7 min.", "r²SCAN relaxation (16 atoms, 144 k-points, 6 steps): 26 s on 16 vCPUs (Intel Xeon).", "r²SCAN single point with band energies (16 atoms, 144 k-points, bands at 140 k-points): 33 s on 16 vCPUs (Intel Xeon).", "r²SCAN single point with density of states (16 atoms, 108 k-points, 864-point k-mesh for the density of states): 33 s on 16 vCPUs (Intel Xeon).", "r²SCAN+SOC single point with density of states (16 atoms, 108 k-points, 864-point k-mesh for the density of states): 69 s on 16 vCPUs (Intel Xeon).", "Together these used 2.9 vCPU-hours."]}}